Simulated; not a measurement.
{"material": "amorphous Zr₄₄Hf₃₇Ta₁₉ oxide", "family": "amorphous high-κ oxides", "design": {"base": "Zr", "second": "Ta", "second_percent": 19, "third": "Hf", "third_percent": 37, "fourth": null, "fourth_percent": 0, "nitrogen": 0}, "nominal_atomic_percent": {"Hf": 11.95, "O": 67.69, "Ta": 6.14, "Zr": 14.22}, "method": "One cell of this glass, which learned potentials quenched from the melt and DFT then relaxed. One cell's values scatter about the glass's. Springs kept the hot anions from pairing. So fast a quench leaves more disorder than a real glass has, and the composition may really crystallise or unmix. VASP then calculated the cells in r²SCAN+rVV10 at one k-point, without spin. A cell counts as relaxed if no force is over 0.15 eV/Å. A learned potential proposes how the ions follow a strain or a field, and directions in which it slides are pinned. That can leave one cell's modulus a fifth too high. The moduli are Voigt's averages, an upper bound. Neighbours are counted within 1.32 times the cation's usual distance to its three nearest anions, and their means are over the cations. The mean bond length averages each kind of bond's median. The formation energy is from the elements' crystals and molecules, whose runs had their own cutoff and k-meshes, with no correction. The electrons' responses are plain r²SCAN's. The spectrum is of independent electrons on a finer mesh, with the empty bands raised by HSE06's shift. Tauc's line is fitted where α is 30,000 to 200,000 per cm, and no gap is given where it ends well below the cells' lowest transitions. The index is at 633 nm, from ε∞ in a finite field, with that spectrum's dispersion.", "check_against_measurements": {"summary": "Against measurements on dense films and bulk glasses of oxides and oxynitrides, this method's mean error, and its root-mean-square error in a change, were: density 1% low and 5% (45 cases); Young's modulus 18% low and 21% (29 cases); index 1% high and 3% (34 cases); dielectric constant κ 3% low and 37% (76 cases); Tauc gap 13% low and 23% (31 cases, and 1 with no value). Over amorphous materials of all sorts, they were 1% high and 2% for 50 bond lengths, and 1% high and 13% for 53 coordination numbers. No formation energy or thermal conductivity was compared.", "properties": {"density": {"bar": "met", "least_change_taken_as_resolved": "12%"}, "Young's modulus": {"bar": "missed, with an error in a change of 21% (23% among films), against a bar of 11% and 64% for predicting no change", "least_change_taken_as_resolved": "26%"}, "refractive index": {"bar": "missed, with an error in a change of 4.1% among films, against a bar of 3.5% and 19% for predicting no change", "least_change_taken_as_resolved": "7%"}, "dielectric constant κ": {"bar": "missed, with an error in a change of 37% (45% among films), against a bar of 15% and 90% for predicting no change", "least_change_taken_as_resolved": "57%"}, "Tauc gap": {"bar": "missed, with an error in a change of 23%, against a bar of 9% and 39% for predicting no change", "least_change_taken_as_resolved": "26%"}, "mean bond length": {"bar": "missed, with an error in a change of 2.7% among films, against a bar of 2% and 22% for predicting no change", "least_change_taken_as_resolved": "4%"}, "mean coordination number": {"bar": "missed, with an error in a change of 13% (15% among films), against a bar of 10% and 69% for predicting no change", "least_change_taken_as_resolved": "17%"}}}, "known_limit": "In the comparison with measurements, five of nine films with much La or Zr had a calculated κ of 1.6 to 1.8 times the measured one, though two of LaLuO₃ had a third too little. So a rise in κ that comes from adding either may not be real.", "atoms_in_the_cell": {"Hf": 12, "O": 67, "Ta": 6, "Zr": 14}, "density_g_per_cm3": 7.548, "youngs_modulus_gpa": 133.281, "mean_coordination": 6.25, "mean_bond_length_angstrom": 2.098, "formation_energy_ev_per_atom": -3.551, "static_dielectric_constant": 21.004, "refractive_index": 2.149, "tauc_gap_ev": 5.065, "bulk_modulus_gpa": 104.529, "shear_modulus_gpa": 51.76, "electronic_dielectric_constant": 4.465, "hse06_gap_between_levels_at_gamma_ev": 4.965, "failures": [], "structure_from_the_learned_potential": {"cubic_cell_side_angstrom": 10.78, "positions_angstrom": {"Hf": [[5.108, 9.471, 1.257], [9.69, 5.514, 3.436], [10.483, 7.877, 6.639], [5.325, 2.969, 2.784], [5.824, 5.818, 0.794], [3.047, 1.52, 6.945], [3.358, 7.017, 9.695], [2.357, 2.239, 1.544], [7.002, 7.727, 8.786], [3.633, 7.565, 6.655], [4.931, 2.205, 9.95], [10.593, 1.281, 10.039]], "O": [[9.113, 0.005, 0.672], [7.75, 5.619, 0.603], [10.528, 8.374, 0.88], [1.668, 7.229, 6.208], [7.041, 9.843, 8.689], [6.632, 9.653, 5.365], [5.617, 4.967, 2.725], [10.177, 5.783, 7.125], [3.818, 8.225, 4.734], [0.516, 6.509, 2.367], [1.599, 6.993, 0.026], [4.064, 10.745, 6.019], [1.279, 3.485, 6.778], [6.955, 9.288, 0.549], [8.631, 4.758, 4.909], [9.923, 1.552, 6.346], [4.159, 6.048, 8.054], [7.073, 1.136, 6.369], [8.547, 7.22, 2.84], [4.113, 5.813, 5.591], [0.154, 8.155, 8.585], [8.772, 3.658, 7.874], [2.995, 6.144, 3.108], [6.265, 4.259, 6.636], [5.406, 1.902, 4.382], [8.639, 7.874, 10.07], [5.565, 0.506, 0.165], [8.323, 7.534, 6.904], [1.909, 1.128, 5.267], [9.355, 3.969, 2.258], [6.815, 1.924, 9.028], [7.37, 5.755, 8.638], [8.878, 2.419, 10.762], [4.315, 2.706, 1.074], [0.268, 2.174, 3.636], [5.475, 8.291, 7.369], [10.186, 7.279, 4.711], [2.393, 0.452, 2.527], [3.728, 5.693, 0.455], [4.933, 10.323, 3.02], [3.992, 3.076, 8.299], [3.504, 9.134, 0.02], [3.577, 3.217, 5.815], [2.933, 1.254, 10.469], [0.424, 1.453, 1.169], [5.984, 4.028, 10.439], [9.14, 0.631, 8.75], [6.699, 6.818, 4.93], [1.491, 4.049, 1.183], [5.381, 7.543, 2.048], [7.047, 1.952, 2.321], [2.222, 8.716, 2.662], [9.56, 9.551, 5.785], [5.458, 7.265, 10.078], [7.666, 9.616, 3.143], [3.107, 3.09, 3.232], [1.825, 5.588, 8.747], [1.33, 9.435, 4.938], [8.791, 1.106, 4.02], [0.432, 2.947, 9.271], [0.996, 10.288, 10.289], [4.314, 0.473, 8.447], [0.752, 5.021, 4.327], [1.685, 0.541, 8.059], [2.945, 8.604, 8.368], [10.028, 5.392, 9.811], [10.349, 10.047, 2.942]], "Ta": [[10.437, 7.241, 10.081], [8.486, 1.815, 7.412], [0.49, 4.511, 8.157], [4.497, 4.428, 6.95], [2.719, 10.397, 9.398], [2.035, 5.757, 1.505]], "Zr": [[1.495, 7.386, 4.099], [7.499, 0.342, 10.255], [0.997, 9.936, 1.614], [3.122, 10.25, 4.195], [8.043, 4.23, 10.011], [10.662, 0.294, 4.808], [5.836, 10.292, 7.088], [6.857, 0.567, 4.1], [8.658, 8.856, 1.564], [8.087, 5.427, 6.646], [1.62, 3.289, 4.668], [5.037, 6.642, 3.863], [8.102, 8.303, 4.684], [9.323, 2.052, 2.235]]}}, "structure_relaxed_by_dft": {"cubic_cell_side_angstrom": 10.705, "positions_angstrom": {"Hf": [[5.097, 9.446, 1.283], [9.592, 5.454, 3.404], [10.461, 7.919, 6.568], [5.299, 2.974, 2.719], [5.81, 5.81, 0.785], [2.901, 1.552, 6.962], [3.347, 6.915, 9.63], [2.286, 2.216, 1.563], [6.973, 7.711, 8.705], [3.622, 7.473, 6.623], [4.886, 2.204, 9.897], [10.63, 1.172, 9.827]], "O": [[9.101, 10.642, 0.61], [7.733, 5.702, 0.567], [10.456, 8.252, 0.918], [1.678, 7.109, 6.186], [6.996, 9.812, 8.595], [6.527, 9.579, 5.298], [5.64, 4.956, 2.714], [10.124, 5.782, 7.076], [3.803, 8.155, 4.724], [0.504, 6.42, 2.36], [1.626, 6.958, 0.064], [3.967, 0.004, 6.013], [1.314, 3.407, 6.767], [6.9, 9.214, 0.478], [8.618, 4.624, 4.892], [9.817, 1.63, 6.249], [4.157, 5.952, 8.001], [7.015, 1.126, 6.27], [8.457, 7.147, 2.849], [4.129, 5.731, 5.546], [0.217, 8.137, 8.504], [8.785, 3.681, 7.86], [3.004, 6.082, 3.103], [6.288, 4.142, 6.614], [5.371, 1.933, 4.326], [8.626, 7.863, 9.957], [5.517, 0.519, 0.164], [8.285, 7.549, 6.879], [1.822, 1.116, 5.251], [9.243, 3.974, 2.132], [6.738, 1.916, 8.893], [7.321, 5.725, 8.558], [8.794, 2.342, 10.634], [4.229, 2.711, 1.056], [0.316, 2.2, 3.489], [5.435, 8.246, 7.317], [10.09, 7.221, 4.694], [2.334, 0.446, 2.562], [3.725, 5.606, 0.452], [4.868, 10.29, 3.04], [3.917, 3.058, 8.275], [3.485, 9.083, 0.086], [3.572, 3.137, 5.77], [2.871, 1.214, 10.446], [0.415, 1.378, 1.077], [6.006, 3.979, 10.435], [9.081, 0.637, 8.623], [6.702, 6.713, 4.97], [1.425, 4.0, 1.123], [5.353, 7.518, 2.044], [6.984, 1.916, 2.227], [2.185, 8.657, 2.715], [9.431, 9.547, 5.738], [5.417, 7.219, 9.99], [7.558, 9.547, 3.073], [3.09, 3.136, 3.201], [1.818, 5.568, 8.715], [1.255, 9.313, 5.042], [8.741, 1.134, 3.927], [0.449, 2.953, 9.245], [0.992, 10.078, 10.224], [4.227, 0.48, 8.407], [0.742, 5.001, 4.328], [1.546, 0.601, 8.142], [2.946, 8.53, 8.329], [9.98, 5.36, 9.757], [10.247, 9.924, 2.946]], "Ta": [[10.409, 7.21, 9.998], [8.381, 1.863, 7.347], [0.476, 4.487, 8.105], [4.51, 4.348, 6.893], [2.727, 10.27, 9.384], [2.033, 5.677, 1.504]], "Zr": [[1.476, 7.277, 4.099], [7.476, 0.364, 10.171], [0.965, 9.852, 1.616], [3.061, 10.162, 4.211], [8.057, 4.231, 9.97], [10.538, 0.32, 4.764], [5.762, 10.259, 7.025], [6.8, 0.588, 4.048], [8.575, 8.754, 1.522], [8.045, 5.434, 6.577], [1.618, 3.272, 4.634], [5.032, 6.598, 3.848], [8.034, 8.274, 4.662], [9.268, 2.043, 2.118]]}}, "run_times": ["melt and quench on the learned potential PET-MAD-S 1.6 (with VASP's single points, to correct its pressure), 6 runs (99 to 102 atoms): 3,062 to 4,533 s each on 4 vCPUs (Intel Xeon).", "r²SCAN+rVV10 relaxation in VASP, 6 runs (99 to 102 atoms): 318 to 616 s each on 16 vCPUs (AMD EPYC, Intel Xeon).", "r²SCAN response to a field in VASP, 4 runs (99 atoms): 962 to 2,833 s each on 16 vCPUs (AMD EPYC, Intel Xeon).", "r²SCAN+rVV10 force constants in VASP, 4 runs (99 atoms): 455 to 946 s each on 16 vCPUs (AMD EPYC, Intel Xeon).", "r²SCAN+rVV10 elastic constants in VASP, 6 runs (99 to 102 atoms): 996 to 1,662 s each on 16 vCPUs (AMD EPYC, Intel Xeon).", "HSE06 levels in VASP, 4 runs (99 atoms): 162 to 428 s each on 16 vCPUs (AMD EPYC, Intel Xeon).", "r²SCAN optical spectrum in VASP, 4 runs (99 atoms): 475 to 1,246 s each on 16 vCPUs (AMD EPYC, Intel Xeon)."]}